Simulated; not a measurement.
{"subject": "Diffusion of P in place of Ti, with one Ti vacancy, along the (131) twin boundary of TiSi2 (C54)", "series": ["Vacancies, alone or with a guest, diffusing along the (131) twin boundary of TiSi2 (C54), in which the moving element changes", "Diffusion of P in place of Ti, with one Ti vacancy, along grain boundaries of TiSi2 (C54), in which the boundary changes"], "method": "Plane-wave PAW r²SCAN, at a cutoff of 360 eV, with no spin–orbit coupling, zero-point energy, tunnelling or entropy. The periodic cell has 144 sites and one defect, 8.3 Å from its images. Its size is fixed, as are the atoms at its second boundary, 13.7 Å away. The perfect crystal's cell has 96 sites, and meshes that are about as dense. A learned potential proposed the defect's forms and the hops between them, some of several atoms at once, within about 4.5 Å of the boundary. An optimiser of ours then relaxed on r²SCAN's forces the forms that might be lowest, and the forms and saddles of the lowest routes, aiming at 0.03 eV/Å, on 5 k-points and with a Gaussian smearing of 0.25 eV. Those runs had no spin. It passed by those of the host's hops that the potential, corrected by the case's DFT results, put about 0.3 eV or more under their route's top. For some lesser hop it found only a path that stays under the route's top, and no saddle. Hops in which atoms pass from site to site in a ring round the cell, or that take an antisite about half its width from the rest of the defect, were left out. Each relaxed hop was traced from end to end, in steps that move no atom by more than about 1 Å, so a short one may have no points but its ends and its top. No frequencies were calculated. Each energy is a single point on 27 k-points, with a search for lower electronic states, extrapolated from a smearing of 0.15 eV. There the program solves a few k-points and interpolates to the rest, and the search's trials take a coarser mesh. The other methods are such single points on r²SCAN's deciding structures, on 27 k-points, scaled to their own volume of TiSi2: PBEsol (330 eV, lengths × 0.996) and RPBE (330 eV, lengths × 1.0114). Lengths, charges and moments are r²SCAN's. A route is a chain of hops that carries P on without end, at least partly along the named direction, and its migration barrier is its highest point over that defect's lowest form. A guest and its vacancy or extra atom travel together, within about half the cell's width, so routes on which they part are left out. Of the host's atoms only Ti was sent from site to site, so forms and routes with antisites weren't sought, though any that turned up count. They could raise or lower the barrier. Each migration barrier counts from the lowest state in its own cell, so where the boundary binds the mover it can have a higher one than the crystal and still carry more.", "known_errors": "In random cases without a gap, a second search, twice as hard and on another potential, changed the easiest direction's value by 0.03 eV on average (2% of the mean value), and by over 0.1 eV in 4 of 32, and the other direction's by 0.02 eV on average (1% of the mean value), and by over 0.1 eV in 3 of 32. In tests, mostly of metals' grain boundaries, a new search in a cell of about twice the area changed the easiest direction's value by 0.15 eV on average (8% of the mean value), and by over 0.1 eV in 7 of 12, and the other direction's by 0.13 eV on average (6% of the mean value), and by over 0.1 eV in 3 of 11. One ordered boundary or interface at 0 K isn't a real one, which is more disordered and has many routes. ", "lab_check": "Too few measurements could be compared to pass or fail our migration barriers in conducting compounds. The mean error of r²SCAN was 1.56 eV for 3 loosely measured activation energies of guests in films of TiN (205% of their size, with all of ours too high). Such measurements disagree widely, and a film may have open gaps between its grains.", "clean_boundary": {"method": "r²SCAN", "crystal": "C54", "disorientation_deg": 66.71, "energy_J_m2": 0.543, "excess_volume_A": -0.03, "work_of_separation_J_m2": 3.09, "roomiest_hole_radius_A": 1.89, "roomiest_hole_radius_in_the_bulk_A": 1.74, "repeat_in_coincidence_cells": 1, "found_by": "A search of 1,175 trials on interatomic potentials, ranked by the learned PET-MAD, varied the grains' slide, the boundary's number of atoms and its repeat, at the crystal's composition. r²SCAN relaxed the lowest candidates, and this is the lowest of those that ended soundly, or the simplest that ties with it."}, "doubts": ["At the boundary a lone Ti vacancy's lowest route passes through antisites in r²SCAN. Those weren't sought systematically beside the guest, so the guest's barrier may be too high, and its values don't compare with that vacancy's.", "Some of these results are doubtful; see the notes after them."], "in_the_perfect_crystal": [{"defect": "P in place of Ti, with one Ti vacancy", "searched": {"PET-MAD": {"starts": 30, "forms": 36, "paths": 192}, "r²SCAN": {"forms": 9, "paths": 4}}, "forms": [{"form": "A", "P": {"neighbours_A": {"Si": [2.49, 2.49, 2.66, 2.76, 2.89, 2.96], "Ti": [2.51, 2.67, 2.73]}, "next_atom_beyond_those_A": 3.12, "Voronoi_volume_A3": 15.1, "from_the_nearest_Ti_site_A": 2.53, "Bader_charge_e": -1.04}, "antisites": ["P on Si, 2.7 Å from the empty site", "Si on Ti, 4.6 Å from the empty site"], "element_of_the_empty_site": "Ti", "emptiest_Ti_site_before_it_was_emptied": {"neighbours_A": {"Si": [2.55, 2.55, 2.55, 2.55, 2.74, 2.74, 2.74, 2.74, 2.78, 2.78], "Ti": [3.19, 3.19, 3.19, 3.19]}, "next_atom_beyond_those_A": 4.18, "Voronoi_volume_A3": 14.0}, "nearest_atom_to_that_site_now_A": 2.22, "P_to_that_A": 2.74, "host_atoms_well_off_their_sites": 1, "over_the_lowest_form_eV": {"r²SCAN": 0.0}}, {"form": "B", "P": {"neighbours_A": {"Si": [2.31, 2.43, 2.46, 2.72, 2.9], "Ti": [2.44, 2.53, 2.66]}, "next_atom_beyond_those_A": 2.97, "Voronoi_volume_A3": 14.1, "from_the_nearest_Ti_site_A": 2.46, "Bader_charge_e": -1.32}, "antisites": ["P on Si, 2.8 Å from the empty site", "Si on Ti, 3.2 Å from the empty site"], "element_of_the_empty_site": "Ti", "emptiest_Ti_site_before_it_was_emptied": {"neighbours_A": {"Si": [2.55, 2.55, 2.55, 2.55, 2.74, 2.74, 2.74, 2.74, 2.78, 2.78], "Ti": [3.19, 3.19, 3.19, 3.19]}, "next_atom_beyond_those_A": 4.18, "Voronoi_volume_A3": 14.0}, "nearest_atom_to_that_site_now_A": 2.39, "P_to_that_A": 3.03, "host_atoms_well_off_their_sites": 1, "over_the_lowest_form_eV": {"r²SCAN": 0.02}}, {"form": "C", "P": {"neighbours_A": {"Si": [2.24, 2.38, 2.44], "Ti": [2.57, 2.7]}, "next_atom_beyond_those_A": 2.9, "Voronoi_volume_A3": 15.7, "from_the_nearest_Ti_site_A": 1.85, "Bader_charge_e": -1.25}, "emptiest_Ti_site_before_it_was_emptied": {"neighbours_A": {"Si": [2.55, 2.55, 2.55, 2.55, 2.74, 2.74, 2.74, 2.74, 2.78, 2.78], "Ti": [3.19, 3.19, 3.19, 3.19]}, "next_atom_beyond_those_A": 4.18, "Voronoi_volume_A3": 14.0}, "nearest_atom_to_that_site_now_A": 0.95, "P_to_that_A": 3.19, "host_atoms_well_off_their_sites": 1, "over_the_lowest_form_eV": {"r²SCAN": 0.2}}, {"form": "D", "P": {"neighbours_A": {"Si": [2.2, 2.27, 2.27, 2.28], "Ti": [2.55, 2.58, 2.74]}, "next_atom_beyond_those_A": 3.67, "Voronoi_volume_A3": 13.7, "from_the_nearest_Ti_site_A": 2.49, "Bader_charge_e": -2.06}, "emptiest_Ti_site_before_it_was_emptied": {"neighbours_A": {"Si": [2.55, 2.55, 2.55, 2.55, 2.74, 2.74, 2.74, 2.74, 2.78, 2.78], "Ti": [3.19, 3.19, 3.19, 3.19]}, "next_atom_beyond_those_A": 4.18, "Voronoi_volume_A3": 14.0}, "nearest_atom_to_that_site_now_A": 2.41, "P_to_that_A": 2.93, "over_the_lowest_form_eV": {"r²SCAN": 1.33}}], "main_hops": [{"hop": 1, "between_forms": ["D", "C"], "atoms_that_move_A": [["Si", 1.89], ["P", 1.7]], "P_at_the_top": {"neighbours_A": {"Si": [2.18, 2.22], "Ti": [2.33]}, "next_atom_beyond_those_A": 2.76, "Voronoi_volume_A3": 16.6, "Bader_charge_e": -1.35}, "top_over_its_two_ends_eV": {"r²SCAN": [0.73, 1.86]}, "top_over_the_lowest_form_eV": {"r²SCAN": 2.06}}, {"hop": 2, "between_forms": ["C", "A"], "atoms_that_move_A": [["Ti", 3.21], ["Si", 1.34]], "Ti_at_the_top": {"neighbours_A": {"P": [2.43], "Si": [2.48, 2.58, 2.59, 2.63, 2.81, 2.95]}, "next_atom_beyond_those_A": 3.6, "Voronoi_volume_A3": 18.0, "Bader_charge_e": 1.3}, "top_over_its_two_ends_eV": {"r²SCAN": [2.18, 2.38]}, "top_over_the_lowest_form_eV": {"r²SCAN": 2.38}}], "lowest_route_in_any_direction": {"hops_in_a_repeat": 12, "repeat_A": 4.88, "highest_hop": 2, "migration_barrier_eV": {"r²SCAN": 2.38, "PBEsol": 2.65, "RPBE": 2.27}}}], "at_the_boundary": [{"defect": "P in place of Ti, with one Ti vacancy", "searched": {"PET-MAD": {"starts": 128, "forms": 301, "paths": 1350}, "r²SCAN": {"forms": 127, "paths": 44, "further_tops_looked_at": 59}}, "forms": [{"form": "A", "P": {"height_A": 1.98, "neighbours_A": {"Si": [2.36, 2.4, 2.75, 2.82, 2.93], "Ti": [2.47, 2.5, 2.56, 2.6]}, "next_atom_beyond_those_A": 3.01, "Voronoi_volume_A3": 13.5, "from_the_nearest_Ti_site_A": 2.49, "Bader_charge_e": -1.37}, "antisites": ["P on Si, 2.8 Å from the empty site"], "atoms_between_sites": ["Si", "Si"], "element_of_the_empty_site": "Ti", "emptiest_Ti_site_before_it_was_emptied": {"height_A": 1.81, "neighbours_A": {"Si": [2.49, 2.51, 2.57, 2.64, 2.7, 2.71, 2.73, 2.81, 2.83, 2.84]}, "next_atom_beyond_those_A": 3.13, "Voronoi_volume_A3": 14.3}, "nearest_atom_to_that_site_now_A": 1.17, "P_to_that_A": 4.53, "host_atoms_well_off_their_sites": 2, "over_the_lowest_form_eV": {"r²SCAN": 0.0}}, {"form": "B", "P": {"height_A": 2.02, "neighbours_A": {"Si": [2.43, 2.43, 2.73, 2.8, 2.87], "Ti": [2.45, 2.5, 2.56, 2.68]}, "next_atom_beyond_those_A": 3.05, "Voronoi_volume_A3": 13.8, "from_the_nearest_Ti_site_A": 2.49, "Bader_charge_e": -1.27}, "antisites": ["P on Si, 4.5 Å from the empty site"], "atoms_between_sites": ["Si", "Si"], "element_of_the_empty_site": "Ti", "emptiest_Ti_site_before_it_was_emptied": {"height_A": 1.81, "neighbours_A": {"Si": [2.49, 2.51, 2.57, 2.64, 2.7, 2.71, 2.73, 2.81, 2.83, 2.84]}, "next_atom_beyond_those_A": 3.13, "Voronoi_volume_A3": 14.3}, "nearest_atom_to_that_site_now_A": 1.46, "P_to_that_A": 4.48, "host_atoms_well_off_their_sites": 2, "over_the_lowest_form_eV": {"r²SCAN": 0.03}}, {"form": "C", "P": {"height_A": 1.36, "neighbours_A": {"Si": [2.22, 2.28]}, "next_atom_beyond_those_A": 2.54, "Voronoi_volume_A3": 15.0, "from_the_nearest_Ti_site_A": 0.84, "Bader_charge_e": -1.39}, "emptiest_Ti_site_before_it_was_emptied": {"height_A": 1.81, "neighbours_A": {"Si": [2.49, 2.51, 2.57, 2.64, 2.7, 2.71, 2.73, 2.81, 2.83, 2.84]}, "next_atom_beyond_those_A": 3.13, "Voronoi_volume_A3": 14.3}, "nearest_atom_to_that_site_now_A": 2.23, "P_to_that_A": 4.34, "over_the_lowest_form_eV": {"r²SCAN": 0.68}}, {"form": "D", "P": {"height_A": 1.87, "neighbours_A": {"Si": [2.45, 2.55, 2.64, 2.65, 2.81, 2.82, 3.0], "Ti": [2.6, 2.75, 2.76]}, "next_atom_beyond_those_A": 3.35, "Voronoi_volume_A3": 15.5, "from_the_nearest_Ti_site_A": 2.19, "Bader_charge_e": -1.01}, "antisites": ["P on Si, 2.5 Å from the empty site", "Si on Ti, 4.9 Å from the empty site"], "element_of_the_empty_site": "Ti", "emptiest_Ti_site_before_it_was_emptied": {"height_A": 1.34, "neighbours_A": {"Si": [2.5, 2.54, 2.55, 2.56, 2.6, 2.63, 2.69, 2.72, 2.78], "Ti": [3.11, 3.13, 3.16, 3.18, 3.25]}, "next_atom_beyond_those_A": 4.08, "Voronoi_volume_A3": 14.0}, "nearest_atom_to_that_site_now_A": 1.99, "P_to_that_A": 2.83, "host_atoms_well_off_their_sites": 1, "over_the_lowest_form_eV": {"r²SCAN": 1.52}}, {"form": "E", "P": {"height_A": 2.05, "neighbours_A": {"Si": [2.38, 2.56, 2.6, 2.64, 2.83, 2.89], "Ti": [2.53, 2.6, 2.72]}, "next_atom_beyond_those_A": 3.15, "Voronoi_volume_A3": 15.1, "from_the_nearest_Ti_site_A": 2.38, "Bader_charge_e": -1.14}, "antisites": ["P on Si, 2.7 Å from the empty site", "Si on Ti, 3.2 Å from the empty site"], "element_of_the_empty_site": "Ti", "emptiest_Ti_site_before_it_was_emptied": {"height_A": 0.41, "neighbours_A": {"Si": [2.55, 2.56, 2.6, 2.62, 2.62, 2.66, 2.67, 2.7, 2.74, 2.78], "Ti": [3.14, 3.16, 3.25, 3.25]}, "next_atom_beyond_those_A": 4.14, "Voronoi_volume_A3": 14.0}, "nearest_atom_to_that_site_now_A": 2.21, "P_to_that_A": 2.84, "host_atoms_well_off_their_sites": 1, "over_the_lowest_form_eV": {"r²SCAN": 1.68}}, {"form": "F", "P": {"height_A": 1.15, "neighbours_A": {"Si": [2.3, 2.39, 2.42, 2.53, 2.61], "Ti": [2.69]}, "next_atom_beyond_those_A": 2.97, "Voronoi_volume_A3": 15.4, "from_the_nearest_Ti_site_A": 0.78, "Bader_charge_e": -1.16}, "emptiest_Ti_site_before_it_was_emptied": {"height_A": 1.34, "neighbours_A": {"Si": [2.5, 2.54, 2.55, 2.56, 2.6, 2.63, 2.69, 2.72, 2.78], "Ti": [3.11, 3.13, 3.16, 3.18, 3.25]}, "next_atom_beyond_those_A": 4.08, "Voronoi_volume_A3": 14.0}, "nearest_atom_to_that_site_now_A": 2.12, "P_to_that_A": 4.45, "over_the_lowest_form_eV": {"r²SCAN": 2.36}}, {"form": "G", "P": {"height_A": 2.91, "neighbours_A": {"Si": [2.17, 2.27, 2.3, 2.38, 2.56]}, "next_atom_beyond_those_A": 3.22, "Voronoi_volume_A3": 15.2, "from_the_nearest_Ti_site_A": 1.5, "Bader_charge_e": -1.64}, "emptiest_Ti_site_before_it_was_emptied": {"height_A": 1.34, "neighbours_A": {"Si": [2.5, 2.54, 2.55, 2.56, 2.6, 2.63, 2.69, 2.72, 2.78], "Ti": [3.11, 3.13, 3.16, 3.18, 3.25]}, "next_atom_beyond_those_A": 4.08, "Voronoi_volume_A3": 14.0}, "nearest_atom_to_that_site_now_A": 1.7, "P_to_that_A": 1.7, "host_atoms_well_off_their_sites": 2, "over_the_lowest_form_eV": {"r²SCAN": 2.45}}, {"form": "H", "P": {"height_A": 2.79, "neighbours_A": {"Si": [2.21, 2.27, 2.33, 2.4, 2.72], "Ti": [2.53]}, "next_atom_beyond_those_A": 3.22, "Voronoi_volume_A3": 14.9, "from_the_nearest_Ti_site_A": 1.57, "Bader_charge_e": -1.58}, "emptiest_Ti_site_before_it_was_emptied": {"height_A": 1.81, "neighbours_A": {"Si": [2.49, 2.51, 2.57, 2.64, 2.7, 2.71, 2.73, 2.81, 2.83, 2.84]}, "next_atom_beyond_those_A": 3.13, "Voronoi_volume_A3": 14.3}, "nearest_atom_to_that_site_now_A": 2.04, "P_to_that_A": 4.4, "host_atoms_well_off_their_sites": 2, "over_the_lowest_form_eV": {"r²SCAN": 3.41}}, {"form": "I", "P": {"height_A": 3.12, "neighbours_A": {"Si": [2.23, 2.32, 2.36, 2.43], "Ti": [2.44]}, "next_atom_beyond_those_A": 2.84, "Voronoi_volume_A3": 15.2, "from_the_nearest_Ti_site_A": 1.21}, "emptiest_Ti_site_before_it_was_emptied": {"height_A": 1.81, "neighbours_A": {"Si": [2.49, 2.51, 2.57, 2.64, 2.7, 2.71, 2.73, 2.81, 2.83, 2.84]}, "next_atom_beyond_those_A": 3.13, "Voronoi_volume_A3": 14.3}, "nearest_atom_to_that_site_now_A": 2.15, "P_to_that_A": 3.91, "host_atoms_well_off_their_sites": 3, "over_the_lowest_form_eV": {"r²SCAN": 4.03}}], "main_hops": [{"hop": 1, "between_forms": ["D", "F"], "atoms_that_move_A": [["Si", 3.15], ["P", 1.96]], "P_at_the_top": {"height_A": 0.65, "neighbours_A": {"Si": [2.14, 2.19, 2.24, 2.36], "Ti": [2.55, 2.65]}, "next_atom_beyond_those_A": 2.98, "Voronoi_volume_A3": 13.1, "Bader_charge_e": -1.97}, "top_over_its_two_ends_eV": {"r²SCAN": [1.93, 1.09]}, "top_over_the_lowest_form_eV": {"r²SCAN": 3.46}}, {"hop": 2, "between_forms": ["D", "E"], "atoms_that_move_A": [["Ti", 2.74]], "Ti_at_the_top": {"height_A": 0.57, "neighbours_A": {"P": [2.39], "Si": [2.44, 2.51, 2.8, 2.89, 2.92, 3.03], "Ti": [2.95]}, "next_atom_beyond_those_A": 3.45, "Voronoi_volume_A3": 18.0, "Bader_charge_e": 1.31}, "top_over_its_two_ends_eV": {"r²SCAN": [2.17, 2.01]}, "top_over_the_lowest_form_eV": {"r²SCAN": 3.7}}, {"hop": 3, "between_forms": ["I", "C"], "atoms_that_move_A": [["P", 1.9], ["Ti", 1.82], ["Si", 1.51], ["Si", 1.07]], "P_at_the_top": {"height_A": 2.57, "neighbours_A": {"Si": [2.19, 2.37, 2.38, 2.52, 2.74], "Ti": [2.46]}, "next_atom_beyond_those_A": 3.2, "Voronoi_volume_A3": 15.4}, "top_over_its_two_ends_eV": {"r²SCAN": [0.08, 3.43]}, "top_over_the_lowest_form_eV": {"r²SCAN": 4.1}}, {"hop": 4, "between_forms": ["G", "H"], "atoms_that_move_A": [["Ti", 3.41]], "Ti_at_the_top": {"height_A": 3.27, "neighbours_A": {"Si": [2.46, 2.52, 2.61, 2.63, 2.75, 2.8, 3.01], "Ti": [2.55, 2.6]}, "next_atom_beyond_those_A": 3.16, "Voronoi_volume_A3": 15.9, "Bader_charge_e": 1.1}, "top_over_its_two_ends_eV": {"r²SCAN": [1.84, 0.88]}, "top_over_the_lowest_form_eV": {"r²SCAN": 4.29}}], "lowest_route_along_[10-1]": {"hops_in_a_repeat": 26, "repeat_A": {"[10-1]": 4.89, "normal to [10-1]": 0.0}, "highest_hop": 2, "migration_barrier_eV": {"r²SCAN": 3.7, "PBEsol": 3.56, "RPBE": 3.38}}, "lowest_route_along_the_normal_to_[10-1]": {"hops_in_a_repeat": 31, "repeat_A": {"[10-1]": 3.51, "normal to [10-1]": 7.48}, "highest_hop": 4, "migration_barrier_eV": {"r²SCAN": 4.29, "PBEsol": 4.55, "RPBE": 4.1}}}], "result": {"in the perfect crystal": {"migration_barrier_eV": {"r²SCAN": 2.38, "PBEsol": 2.65, "RPBE": 2.27}}, "along [10-1]": {"migration_barrier_eV": {"r²SCAN": 3.7, "PBEsol": 3.56, "RPBE": 3.38}}, "along the normal to [10-1]": {"migration_barrier_eV": {"r²SCAN": 4.29, "PBEsol": 4.55, "RPBE": 4.1}}, "segregation_energy_eV_negative_if_bound": {"r²SCAN": -2.38, "PBEsol": -2.23, "RPBE": -2.19}, "easiest_top_over_the_lowest_state_in_the_perfect_crystal_eV": {"r²SCAN": 1.31, "PBEsol": 1.33, "RPBE": 1.18}, "easiest_direction_less_the_perfect_crystal_eV": {"r²SCAN": 1.32, "PBEsol": 0.9, "RPBE": 1.11}, "agreement": "The methods agree on the sign. In r²SCAN, PBEsol and RPBE the migration barrier is higher along the boundary. They span 0.42 eV, or 32% of the largest.", "with_the_segregation_energy_counted": {"about": "That difference plus the segregation energy is the change in the activation energy of the flux that this defect carries, while it's dilute and in equilibrium with the perfect crystal. A strongly bound one soon fills its sites, and then gains less. Another defect may carry more.", "easiest_direction_less_the_perfect_crystal_eV": {"r²SCAN": -1.07, "PBEsol": -1.33, "RPBE": -1.09}, "agreement": "The methods agree on the sign. In r²SCAN, PBEsol and RPBE that flux has a lower activation energy along the boundary. They span 0.26 eV, or 20% of the largest."}, "log10_rates": {"about": "The common logarithm of (kT/h) exp(−E/kT), per second, with that migration barrier as E. The prefactor is assumed, and entropies and correlation are left out, so it may be off by a few powers of ten. It's for a defect that is already there.", "at_100_C": {"easiest direction": {"r²SCAN": -37.1, "PBEsol": -35.2, "RPBE": -32.8, "spread": 4.3}, "perfect crystal": {"r²SCAN": -19.3, "PBEsol": -22.9, "RPBE": -17.8, "spread": 5.1}}, "at_400_C": {"easiest direction": {"r²SCAN": -14.6, "PBEsol": -13.5, "RPBE": -12.2, "spread": 2.4}, "perfect crystal": {"r²SCAN": -4.7, "PBEsol": -6.7, "RPBE": -3.8, "spread": 2.9}}}}, "structures": {"of": "P in place of Ti, with one Ti vacancy, at the boundary, relaxed in r²SCAN", "cell_A": [[6.2638, 7.4844, 0.0], [-3.5063, 7.4844, 0.0], [0.0, 0.0, 27.4326]], "boundary_at_z_A": 13.72, "symbols": "Si Si Si Si Si Si Si Si Si Si Si Si Si Si Si Si Ti Ti Ti Ti Ti Ti Ti Ti Si Si Si Si Si Si Si Si Si Si Si Si Si Si Si Si Si Si Si Si Si Si Si Si Si Si Si Si Si Si Si Si Si Si Si Si Si Si Si Si Si Si Si Si Si Si Si Si Si Si Si Si Si Si Si Si Si Si Si Si Si Si Si Si Si Si Si Si Si Si Si Si Si Si Si Si Si Si Si Si Ti Ti Ti Ti Ti Ti Ti Ti Ti Ti Ti Ti Ti Ti Ti Ti Ti Ti Ti Ti Ti Ti Ti Ti Ti Ti Ti Ti Ti Ti Ti Ti Ti Ti Ti Ti Ti Ti P", "lowest_form_A": [[5.22, 5.35, 0.4], [2.6, 0.58, 0.45], [0.2, 0.77, 0.92], [3.83, 3.39, 1.12], [1.33, 4.38, 25.55], [2.51, 1.89, 25.68], [2.54, 6.44, 25.9], [4.92, 1.69, 26.01], [6.6, 12.84, 0.4], [3.98, 8.06, 0.45], [1.58, 8.26, 0.92], [5.21, 10.88, 1.12], [2.71, 11.86, 25.55], [3.89, 9.37, 25.68], [3.92, 13.92, 25.9], [6.3, 9.17, 26.01], [1.4, 2.96, 0.41], [2.74, 5.87, 0.96], [4.99, 6.91, 25.63], [3.79, 4.06, 26.09], [2.78, 10.45, 0.41], [4.12, 13.36, 0.96], [6.37, 14.4, 25.63], [5.17, 11.55, 26.09], [2.57, 1.95, 2.67], [1.44, 4.5, 2.73], [3.87, 4.83, 3.24], [2.67, 7.37, 3.3], [1.4, 6.0, 4.96], [3.76, 1.05, 5.02], [1.31, 1.38, 5.51], [5.02, 3.9, 5.58], [3.74, 2.51, 7.24], [2.56, 5.06, 7.32], [5.0, 5.4, 7.8], [2.46, 0.45, 7.89], [2.58, 6.55, 9.47], [4.84, 1.6, 9.59], [2.44, 1.87, 10.14], [1.31, 4.49, 10.1], [4.88, 3.2, 11.78], [3.76, 5.61, 11.97], [3.61, 0.99, 12.19], [1.35, 5.94, 12.28], [1.09, 1.98, 14.11], [3.66, 6.85, 14.26], [6.08, 6.67, 14.7], [2.45, 4.07, 14.84], [3.71, 5.5, 16.41], [4.86, 2.97, 16.43], [2.41, 2.64, 16.92], [3.6, 0.1, 17.01], [4.87, 1.49, 18.67], [2.51, 6.44, 18.72], [4.97, 6.1, 19.22], [1.25, 3.58, 19.28], [2.52, 4.98, 20.92], [3.69, 2.44, 21.01], [1.25, 2.1, 21.51], [3.79, 7.06, 21.58], [3.67, 0.97, 23.24], [1.36, 5.94, 23.27], [3.81, 5.58, 23.77], [4.95, 3.07, 23.83], [3.95, 9.43, 2.66], [2.82, 11.99, 2.73], [5.25, 12.32, 3.24], [4.05, 14.86, 3.3], [2.78, 13.48, 4.96], [5.14, 8.53, 5.02], [2.68, 8.86, 5.51], [6.4, 11.39, 5.57], [5.12, 10.0, 7.22], [3.94, 12.55, 7.32], [6.37, 12.88, 7.79], [3.84, 7.93, 7.87], [3.96, 14.01, 9.48], [6.23, 9.04, 9.53], [3.78, 9.38, 10.07], [2.68, 11.96, 10.13], [6.09, 8.49, 12.21], [5.12, 13.28, 12.02], [3.74, 8.27, 12.27], [2.72, 13.37, 12.32], [2.43, 9.51, 14.01], [5.07, 14.43, 14.18], [7.46, 14.18, 14.65], [3.85, 11.51, 14.83], [5.1, 13.01, 16.33], [6.23, 10.45, 16.41], [3.79, 10.11, 16.93], [4.98, 7.59, 17.01], [6.25, 8.97, 18.66], [3.9, 13.93, 18.71], [6.34, 13.59, 19.22], [2.63, 11.06, 19.28], [3.9, 12.46, 20.92], [5.07, 9.93, 21.01], [2.63, 9.58, 21.51], [5.16, 14.54, 21.58], [5.05, 8.46, 23.24], [2.74, 13.43, 23.27], [5.19, 13.07, 23.77], [6.33, 10.55, 23.83], [5.12, 6.97, 2.62], [5.02, 2.38, 3.24], [2.58, 3.52, 5.0], [3.84, 6.39, 5.54], [0.03, 0.04, 7.26], [1.29, 2.9, 7.88], [3.72, 4.06, 9.54], [5.01, 6.95, 10.2], [2.41, 3.48, 12.37], [4.89, 4.5, 14.11], [3.56, 1.63, 14.68], [1.16, 0.49, 16.34], [1.26, 5.1, 16.94], [3.69, 3.95, 18.69], [2.43, 1.1, 19.25], [6.23, 7.45, 20.97], [4.97, 4.58, 21.54], [2.51, 3.45, 23.24], [1.24, 0.6, 23.86], [6.5, 14.46, 2.62], [6.4, 9.86, 3.24], [3.96, 11.0, 5.0], [5.22, 13.87, 5.54], [1.4, 7.52, 7.26], [2.67, 10.39, 7.86], [5.12, 11.53, 9.56], [6.4, 14.4, 10.13], [3.88, 10.98, 12.36], [6.26, 11.96, 14.05], [4.93, 9.06, 14.66], [2.53, 7.99, 16.33], [2.65, 12.58, 16.94], [5.07, 11.44, 18.68], [3.81, 8.58, 19.25], [7.6, 14.94, 20.97], [6.34, 12.07, 21.54], [3.89, 10.94, 23.24], [2.61, 8.08, 23.86], [-0.0, 3.31, 11.73]], "top_of_the_easiest_route_A": [[5.22, 5.35, 0.4], [2.6, 0.58, 0.45], [0.2, 0.77, 0.92], [3.83, 3.39, 1.12], [1.33, 4.38, 25.55], [2.51, 1.89, 25.68], [2.54, 6.44, 25.9], [4.92, 1.69, 26.01], [6.6, 12.84, 0.4], [3.98, 8.06, 0.45], [1.58, 8.26, 0.92], [5.21, 10.88, 1.12], [2.71, 11.86, 25.55], [3.89, 9.37, 25.68], [3.92, 13.92, 25.9], [6.3, 9.17, 26.01], [1.4, 2.96, 0.41], [2.74, 5.87, 0.96], [4.99, 6.91, 25.63], [3.79, 4.06, 26.09], [2.78, 10.45, 0.41], [4.12, 13.36, 0.96], [6.37, 14.4, 25.63], [5.17, 11.55, 26.09], [2.65, 1.96, 2.68], [1.52, 4.52, 2.75], [3.96, 4.86, 3.2], [2.77, 7.39, 3.27], [1.57, 6.04, 4.96], [3.92, 1.08, 5.01], [1.48, 1.44, 5.49], [5.2, 3.96, 5.53], [4.0, 2.59, 7.22], [2.82, 5.12, 7.3], [5.26, 5.46, 7.74], [2.74, 0.54, 7.83], [2.87, 6.66, 9.51], [5.23, 1.69, 9.58], [2.81, 2.01, 9.99], [1.64, 4.6, 10.06], [7.84, 3.38, 11.96], [3.92, 5.87, 11.75], [4.07, 1.11, 12.41], [1.47, 5.49, 12.6], [0.63, 1.89, 14.06], [3.24, 6.74, 14.03], [5.67, 6.4, 14.69], [1.89, 3.86, 14.89], [3.34, 5.41, 16.33], [4.48, 2.8, 16.47], [2.04, 2.51, 16.97], [3.23, -0.02, 17.04], [4.59, 1.41, 18.65], [2.25, 6.35, 18.7], [4.7, 6.03, 19.23], [0.97, 3.5, 19.3], [2.33, 4.93, 20.92], [3.5, 2.38, 20.99], [1.08, 2.05, 21.53], [3.61, 7.01, 21.59], [3.58, 0.94, 23.24], [1.26, 5.9, 23.27], [3.73, 5.57, 23.78], [4.86, 3.05, 23.85], [4.03, 9.45, 2.68], [2.9, 12.01, 2.75], [5.34, 12.35, 3.21], [4.14, 14.88, 3.28], [2.95, 13.53, 4.96], [5.3, 8.56, 5.01], [2.86, 8.92, 5.48], [6.58, 11.46, 5.55], [5.39, 10.07, 7.22], [4.2, 12.6, 7.3], [6.65, 12.96, 7.8], [4.1, 7.98, 7.78], [4.31, 14.18, 9.51], [6.63, 9.18, 9.6], [4.22, 9.4, 9.85], [3.03, 12.16, 9.95], [6.86, 10.65, 11.82], [5.25, 13.22, 11.92], [5.45, 8.43, 12.35], [2.87, 13.62, 12.36], [2.03, 9.32, 14.14], [4.64, 14.28, 14.15], [7.02, 14.03, 14.74], [3.3, 11.44, 14.79], [4.72, 12.88, 16.34], [5.82, 10.33, 16.4], [3.42, 10.02, 16.93], [4.62, 7.47, 17.02], [5.97, 8.9, 18.65], [3.62, 13.83, 18.7], [6.08, 13.51, 19.24], [2.35, 10.97, 19.3], [3.71, 12.41, 20.92], [4.87, 9.86, 20.99], [2.45, 9.53, 21.54], [4.99, 14.49, 21.6], [4.96, 8.43, 23.24], [2.64, 13.39, 23.26], [5.11, 13.05, 23.78], [6.24, 10.53, 23.85], [5.21, 6.99, 2.64], [5.1, 2.4, 3.21], [2.75, 3.57, 5.0], [4.01, 6.44, 5.52], [0.29, 0.11, 7.26], [1.56, 2.99, 7.81], [4.11, 4.16, 9.58], [5.35, 7.04, 10.08], [1.63, 0.76, 11.82], [3.7, 3.88, 13.14], [3.1, 1.47, 14.73], [0.77, 0.36, 16.36], [0.91, 5.0, 16.96], [3.41, 3.88, 18.67], [2.15, 1.01, 19.27], [6.04, 7.4, 20.96], [4.78, 4.53, 21.56], [2.42, 3.42, 23.23], [1.15, 0.57, 23.88], [6.58, 14.48, 2.64], [6.48, 9.89, 3.22], [4.13, 11.06, 5.0], [5.4, 13.93, 5.53], [1.66, 7.58, 7.24], [2.94, 10.47, 7.79], [5.45, 11.61, 9.58], [6.73, 14.51, 10.26], [3.0, 8.32, 11.78], [5.76, 11.83, 14.07], [4.46, 8.94, 14.67], [2.18, 7.84, 16.38], [2.29, 12.48, 16.97], [4.78, 11.36, 18.67], [3.53, 8.5, 19.27], [7.42, 14.88, 20.97], [6.16, 12.01, 21.56], [3.8, 10.91, 23.23], [2.53, 8.06, 23.87], [5.41, 3.16, 11.64]]}, "notes_on_the_results": {"doubts": ["For P in place of Ti, with one Ti vacancy, at the boundary: at its highest point along [10-1] the two sides have sheared by 0.7 Å, which one defect couldn't do to a wide boundary, so that barrier may depend on the cell's width.", "For P in place of Ti, with one Ti vacancy, at the boundary: its lowest form has an atom on another element's site, and might come apart. Such forms weren't sought systematically, so other cells may have one that was missed. In r²SCAN, at the relaxations' settings, it lies 0.40 eV under the lowest relaxed form with none, from which its barriers would be that much lower. The relaxed hops of its routes don't pass that form, so its barriers assume equilibrium between the forms, and leaving it may take more.", "For P in place of Ti, with one Ti vacancy, at the boundary: its route along [10-1] passes a form with an atom on another element's site, and such routes weren't sought systematically.", "For P in place of Ti, with one Ti vacancy, at the boundary: its route along the normal to [10-1] passes a form with an atom on another element's site, and such routes weren't sought systematically.", "For P in place of Ti, with one Ti vacancy, in the perfect crystal: its lowest form has an atom on another element's site, and might come apart. Such forms weren't sought systematically, so other cells may have one that was missed. In r²SCAN, at the relaxations' settings, it lies 0.18 eV under the lowest relaxed form with none, from which its barriers would be that much lower.", "For P in place of Ti, with one Ti vacancy, in the perfect crystal: its route in any direction passes a form with an atom on another element's site, and such routes weren't sought systematically."]}, "run_times": ["search for forms and paths on the learned potential PET-MAD, 2 runs (143 atoms): 1,838 to 7,437 s each on 16 vCPUs (AMD EPYC).", "r²SCAN relaxations of forms, paths and saddles in the DFT code, 37 runs (143 atoms): 10 to 318 s each on one H100.", "force constants on the learned potential PET-MAD, from which DFT's optimiser starts, 34 runs (143 atoms): 31 to 453 s each on 8 vCPUs (AMD EPYC, AMD EPYC 9755, Intel Xeon).", "search for forms and paths on the learned potential PET-MAD, 30 runs (95 to 143 atoms): 25 to 3,263 s each on 8 vCPUs (AMD EPYC, Intel Xeon).", "r²SCAN single point, with a search for lower electronic states, in the DFT code, 13 runs (143 atoms): 28 to 39 s each on one H100.", "PBEsol stresses of the perfect crystal, for its lattice, in the DFT code (6 atoms): 76 s on 16 vCPUs (AMD EPYC).", "PBEsol single point, with a search for lower electronic states, in the DFT code, 4 runs (143 atoms): 17 to 30 s each on one H100.", "RPBE stresses of the perfect crystal, for its lattice, in the DFT code (6 atoms): 59 s on 16 vCPUs (AMD EPYC).", "RPBE single point, with a search for lower electronic states, in the DFT code, 4 runs (143 atoms): 18 to 24 s each on one H100.", "r²SCAN single point, with a search for lower electronic states, in the DFT code (144 atoms): 28 s on one H200.", "PBEsol single point, with a search for lower electronic states, in the DFT code (144 atoms): 19 s on one H200.", "RPBE single point, with a search for lower electronic states, in the DFT code (144 atoms): 22 s on one H200.", "r²SCAN relaxations of forms, paths and saddles in the DFT code, 7 runs (95 atoms): 178 to 1,496 s each on 8 vCPUs (AMD EPYC, AMD EPYC 9755, Intel Xeon).", "r²SCAN single point, with a search for lower electronic states, in the DFT code, 7 runs (95 to 96 atoms): 278 to 570 s each on 8 vCPUs (AMD EPYC, AMD EPYC 9755, Intel Xeon).", "PBEsol single point, with a search for lower electronic states, in the DFT code, 4 runs (95 to 96 atoms): 115 to 213 s each on 8 vCPUs (AMD EPYC, AMD EPYC 9755).", "RPBE single point, with a search for lower electronic states, in the DFT code, 4 runs (95 to 96 atoms): 99 to 190 s each on 8 vCPUs (AMD EPYC, AMD EPYC 9755)."]}